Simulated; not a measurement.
{"formula": "AgTaF6", "space_group": "P-31c", "property": "large polarons", "method": {"name": "r²SCAN, by Fröhlich's model and Feynman's solution of it, from the band masses, the Born charges and the vibrations at Γ", "program": "dft", "known_error": "In our tests on six simple semiconductors and halides, the electrons' coupling lay within 20% of the value that follows from measurements in five (listed by Devreese, arXiv:cond-mat/0004497) and was half of it in CuCl (whose measured phonon we took from memory), and holes, edges of d or f bands and compounds of Pb, Bi or Po weren't tested."}, "notes": ["Spin–orbit coupling is left out. Where an edge is made of the levels of Ta, other than s levels, it can change that carrier's mass severalfold, and the other values change with the mass.", "Masses are in electron masses, at the polar phonons' energy from each band edge, and α is the Fröhlich coupling. The model leaves out short-range forces, which can trap a carrier whatever its α.", "Here k is in the reciprocal vectors of the cell that is given.", "The remaining notes are on the crystal's structure and ground state.", "r²SCAN puts Cu's and Ag's filled d levels too high, so such a compound's gap is typically 1 to 2 eV too narrow, and can close.", "With spin–orbit coupling a gap in r²SCAN is usually too narrow, so it needn't be nearer the real one than the gap without."], "structure": {"cell": {"a": 5.284, "c": 10.812}, "sites": [["Ag", "2c", "1/3", "2/3", 0.25], ["Ta", "2b", 0, 0, 0], ["F", "12i", 0.0047, 0.2957, 0.103]], "relaxed_in": "r²SCAN", "starting_structure": "a calculated one from the Alexandria database"}, "values": {"electron_frohlich_coupling": null, "electron_polaron_binding_meV": null, "electron_polaron_mass_m_e": null, "hole_frohlich_coupling": null, "hole_polaron_binding_meV": null, "hole_polaron_mass_m_e": null, "mean_longitudinal_polar_phonon_meV": 35}, "ground_state": {"method": "r²SCAN", "program": "dft", "energy_above_hull_meV_per_atom": 6, "magnetic_order": "none"}, "notes_on_the_results": {"notes": ["ε∞ is 2.31 and ε₀ is 5.94, and 1/ε∞ − 1/ε₀, as a mean over directions, is 0.264. The longitudinal polar modes that screen most lie between 11 and 81 meV. One mean stands for them only roughly.", "Electrons, at M: the conductivity mass is 3.0, and α uses ⟨√m⟩² = 3.0. Summed over the polar modes, α is 9.90, and with a mean phonon of 35 meV the length √(ħ/2mω) is 6.0 Å. The polaron is bound by 462 meV, and its mass is 330. The polaron's binding and mass are unsure, since so strongly coupled a carrier may well trap itself and hop, which a large polaron's model doesn't describe. None of these numbers for the electrons counts as a value, since in r²SCAN another valley at Γ, or a flat stretch of the band, lies within 0.05 eV of their edge, and the model leaves that out.", "Holes, at a point near k = (0.65, −0.31, 0.3): the conductivity mass is 5.1, and α uses ⟨√m⟩² = 5.3. Summed over the polar modes, α is 13.07, and with a mean phonon of 35 meV the length √(ħ/2mω) is 4.6 Å. The polaron is bound by 730 meV, and its mass is 2300. The polaron's binding and mass are unsure, since so strongly coupled a carrier may well trap itself and hop, which a large polaron's model doesn't describe. None of these numbers for the holes counts as a value, since in r²SCAN another valley at M, or a flat stretch of the band, lies within 0.05 eV of their edge, and the model leaves that out.", "The remaining notes are on the crystal's structure and ground state.", "The crystal lies 6 meV per atom above another structure of this formula, a measured one (COD 1509333) in space group P4_2/mcm."]}, "run_times": {"this_property": ["r²SCAN DFPT Γ-point phonons, permittivity and Born charges with their ground state (16 atoms, 48 k-points, further k-points of its own for the field's response): 39 s on 16 vCPUs (Intel Xeon).", "r²SCAN single point with band energies, 2 runs (16 atoms, 48 k-points): 8 s (bands at 98 k-points) and 15 s (bands at 197 k-points) on 16 vCPUs (Intel Xeon).", "r²SCAN single point with band energies, 5 runs (16 atoms, 48 k-points): from 7 s to 17 s (both of those: bands at 18 k-points) on 4 vCPUs (Intel Xeon), summing to 58 s.", "Together these used 20 vCPU-minutes."]}}